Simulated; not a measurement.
{"formula": "Cs2RuCl6", "space_group": "Fm-3m", "property": "a calculation that gave no result", "of": {"calculation": "spin-polarised G₀W₀", "settings": {"start": "r²SCAN"}}, "method": {"name": "spin-polarised G₀W₀, for the crystal as relaxed in r²SCAN+rVV10", "program": "VASP 6.6.1"}, "notes": ["The remaining notes are on the crystal's structure and ground state.", "Without a U, the gap in r²SCAN+rVV10 of a compound with moments on an open d shell can be several times too narrow.", "r²SCAN+rVV10 can choose the wrong magnetic order, or give one to a crystal that really has none."], "caution": "The crystal's structure or ground state is in some doubt; see the notes after the results.", "structure": {"cell": {"a": 10.119}, "sites": [["Cs", "8c", 0.25, 0.25, 0.25], ["Ru", "4a", 0, 0, 0], ["Cl", "24e", 0.2316, 0, 0]], "relaxed_in": "r²SCAN+rVV10", "starting_structure": "a calculated one from the Materials Cloud three-dimensional crystals database, as copied in the data set Massive Atomic Diversity"}, "ground_state": {"method": "r²SCAN+rVV10", "program": "our DFT code", "energy_above_hull_meV_per_atom": 0, "magnetic_order": "antiferromagnetic"}, "notes_on_the_results": {"notes": ["In so large a cell the basis's effect is found with parallel spins, and with those r²SCAN+U left no gap.", "The remaining notes are on the crystal's structure and ground state.", "A distortion to a lower symmetry strains the crystal by up to 1.3% and shifts atoms by up to 0.02 Å, which is averaged out in the structure that is given.", "The ground state leaves out spin–orbit coupling, which is strong on Ru, and can change or remove the moments, and with them the order and any gap."]}, "run_times": {"this_calculation": ["VASP, ground state for G₀W₀, unfinished, 2 runs (9 atoms, 1 k-point): 41 to 45 s each on 16 vCPUs."]}}